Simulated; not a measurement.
{"formula": "La3SbAs2", "space_group": "Immm", "property": "orbital make-up of the electronic states", "method": {"name": "r²SCAN+rVV10, with Löwdin's projections of the states", "program": "our DFT code", "known_error": "In our tests on 61 crystals, our DFT code and VASP agreed within 0.05 eV on a centre and 1 point on a share nine times in ten, but another choice of orbitals often changes a share by 10 to 60% of itself, and typically moves a centre by 0.1 eV, or by 0.3 for an early metal's d and 0.7 for a metal's p."}, "notes": ["Our DFT code projects the states on free atoms' orbitals, made orthogonal by Löwdin's method, and our own script averages over energy, so counts and shares are approximate.", "A shell's centre is the mean energy of the middle 80% of its filled states, over all its element's atoms, and its marks are the means around their 10% and 90% points. Its count includes its share of the bonds, so a formally empty shell has one too.", "Energies are from the Fermi level, and states are counted down to −12 eV, or −17 for La 5d, Sb 5s, Sb 5p, As 4s and As 4p. A shell may have gaps between its marks, so its centre is a mean and needn't be a level. Weight in a distant band can pull a mark far out, and the centre too.", "Densities of states are of both spins, and are converged to about 5%, except beside narrow peaks and in dips. Those at the Fermi level are averaged over about 0.1 eV, so beside a steep edge they take in its tail.", "The rest of the states lies in shells that aren't named, such as most elements' outer s, or in no orbital, as between the atoms. Most metals' empty p shells aren't projected on, so their neighbours' counts and shares take in part of that weight.", "The d shell of La is wide enough to take in part of the neighbours' states, so its weight in the filled states and at the Fermi level can be too high.", "The f shell of La is empty in the free atom, so its count is mixed in from other states, and its weight in the filled states and at the Fermi level depends much on the projection.", "These states are calculated without spin–orbit coupling, which would split Sb 5p."], "caution": "The crystal's structure or ground state is in some doubt; see the notes after the results.", "values": {"filled_shells": {"La 5d": {"electrons_per_atom": 1.9, "centre_eV": null, "lower_mark_eV": null, "upper_mark_eV": -0.9}, "La 4f": {"electrons_per_atom": 0.2, "centre_eV": -1.18, "lower_mark_eV": -3.9, "upper_mark_eV": -0.4}, "Sb 5s": {"electrons_per_atom": 1.5, "centre_eV": -8.35, "lower_mark_eV": -8.6, "upper_mark_eV": -7.9}, "Sb 5p": {"electrons_per_atom": 3.8, "centre_eV": -1.55, "lower_mark_eV": -3.4, "upper_mark_eV": -0.6}, "As 4s": {"electrons_per_atom": 1.6, "centre_eV": -9.66, "lower_mark_eV": -9.9, "upper_mark_eV": -9.4}, "As 4p": {"electrons_per_atom": 3.9, "centre_eV": -1.69, "lower_mark_eV": -2.9, "upper_mark_eV": -0.9}}, "states_at_the_fermi_level_per_eV_per_atom": 0.048, "mean_states_per_eV_per_atom_in_ranges_from_the_fermi_level": {"−1.5 to 0 eV": 0.86, "−0.3 to 0 eV": 0.079, "0 to 0.3 eV": 0.056, "0 to 1.5 eV": 0.25}, "shares_at_the_fermi_level_percent": {"La 5d": 44, "As 4p": 22, "Sb 5p": 21, "La 4f": 11, "the rest": 2}, "states_at_the_fermi_level_per_eV_per_atom_of_its_element": {"La 5d": 0.042, "La 4f": 0.011, "Sb 5s": 0.0, "Sb 5p": 0.061, "As 4s": 0.0, "As 4p": 0.032}}, "structure": {"cell": {"a": 4.436, "b": 6.314, "c": 13.371}, "sites": [["La", "2a", 0, 0, 0], ["La", "4i", 0, 0, 0.3241], ["Sb", "2d", 0.5, 0, 0.5], ["As", "4j", 0.5, 0, 0.165]], "relaxed_in": "r²SCAN+rVV10", "starting_structure": "a calculated one from the Alexandria database"}, "ground_state": {"method": "r²SCAN+rVV10", "program": "our DFT code", "energy_above_hull_meV_per_atom": 24, "magnetic_order": "none"}, "notes_on_the_results": {"notes": ["Part of La 5d lies far down, among the s bands, which pull its lower mark down to −8.0 eV, and can pull its centre too, which comes out at −2.16 eV, so neither is given as a value.", "Within 1.5 eV of the Fermi level the density of states, per eV and atom and averaged over about 0.1 eV, is highest (2.69) at the lower end of that range. Within 1.5 eV of the Fermi level it is lowest (0.038) at +0.05 eV.", "The remaining notes are on the crystal's structure and ground state.", "The ground state's bands, in r²SCAN+rVV10, touch or overlap only slightly, and that functional can close a real gap."]}, "run_times": {"this_property": ["Our DFT code, r²SCAN+rVV10 single point with density of states (6 atoms, 9×9×9 k-mesh, 16×16×16 k-mesh for the density of states): 48 s on 16 vCPUs (AMD EPYC)."]}}